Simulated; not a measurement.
{"formula": "MgS", "space_group": "P6_3mc", "property": "Seebeck coefficient against doping and temperature", "of": {"carriers": "holes"}, "method": {"name": "Boltzmann equation at a constant relaxation time, on r²SCAN's bands with spin–orbit coupling", "program": "The DFT code and BoltzTraP2 26.3.1", "known_error": "In our only tests with gaps over 1 eV in r²SCAN, on three oxides and TiCoSb, whose gaps reach 2.2 eV, it fell short of all 14 measured coefficients, typically by a third. Our checks add no k-points between the lines that a note describes, so a value can occasionally be off by several times what they show, above all where many bands cross near an edge, as in a supercell."}, "notes": ["Each mass is that of one parabolic band with as many holes and the same conductivity or Seebeck coefficient.", "The values without an axis are for grains of all orientations side by side.", "While one sign of carrier conducts, the coefficient depends on how the relaxation time changes with energy, and not on its length. The second set of values has scattering in proportion to the density of states, which in doped crystals missed measurements by more, nearly always falling short, and sometimes had the wrong sign.", "Doping only moves the Fermi level in the static crystal's bands, which is crude at 10²¹ per cm³. Phonon drag and polarons are left out, and whether the crystal can be so doped or so heated isn't calculated.", "The remaining notes are on the crystal's structure and ground state.", "The gap in r²SCAN is typically 20 to 30% too narrow, by our tests."], "caution": "Some of these results are doubtful; see the notes after them.", "structure": {"cell": {"a": 4.011, "c": 19.543}, "sites": [["Mg", "2a", 0, 0, 0], ["Mg", "2b", "1/3", "2/3", 0.166], ["Mg", "2b", "1/3", "2/3", 0.833], ["S", "2a", 0, 0, 0.1253], ["S", "2b", "1/3", "2/3", 0.2916], ["S", "2b", "1/3", "2/3", 0.9586]], "relaxed_in": "r²SCAN", "starting_structure": "a calculated one from the Alexandria database"}, "values": {"net_doping_per_cm3": [1e+18, 1e+19, 1e+20, 1e+21], "seebeck_coefficient_microvolt_per_K": {"300 K": [640, 443, 257, 123], "600 K": [775, 577, 382, 204], "900 K": [841, 642, 445, 255]}, "seebeck_coefficient_with_scattering_by_density_of_states_microvolt_per_K": {"300 K": [541, 344, 163, 65], "600 K": [678, 480, 288, 133], "900 K": [756, 558, 362, 184]}, "seebeck_coefficient_by_axis_microvolt_per_K": {"a": {"300 K": [679, 481, 292, 141], "600 K": [800, 602, 405, 219], "900 K": [857, 658, 461, 267]}, "c": {"300 K": [603, 406, 220, null], "600 K": [null, null, null, null], "900 K": [null, null, null, null]}}, "conductivity_over_relaxation_time_1e18_per_ohm_m_s": {"300 K": [0.011, 0.11, 1.0, 8.2], "600 K": [0.0087, 0.087, 0.86, 8.2], "900 K": [null, null, null, null]}, "conductivity_over_relaxation_time_by_axis_1e18_per_ohm_m_s": {"a": {"300 K": [0.0078, 0.078, 0.78, 8.1], "600 K": [0.0083, 0.083, 0.84, 8.6], "900 K": [0.0086, 0.086, 0.86, 8.6]}, "c": {"300 K": [0.017, 0.16, 1.5, null], "600 K": [null, null, null, null], "900 K": [null, null, null, null]}}, "fermi_level_below_the_valence_band_top_eV": {"300 K": [-0.12, -0.06, 0.0, 0.09], "600 K": [-0.32, -0.2, -0.08, 0.06], "900 K": [-0.54, -0.36, -0.18, 0.01]}, "conductivity_mass_in_electron_masses": {"300 K": [2.6, 2.6, 2.8, 3.4], "600 K": [3.2, 3.2, 3.3, 3.4], "900 K": [null, null, null, null]}, "seebeck_mass_in_electron_masses": {"300 K": [3.1, 3.1, 3.3, 4.7], "600 K": [4.4, 4.4, 4.5, 5.0], "900 K": [4.9, 4.9, 4.9, 5.1]}, "highest_power_factor_over_relaxation_time_1e10_W_per_m_K2_s": {"300 K": 12, "600 K": 34, "900 K": null}, "doping_at_that_power_factor_per_cm3": {"300 K": 1e+21, "600 K": 1e+21, "900 K": null}, "seebeck_coefficient_at_that_power_factor_microvolt_per_K": {"300 K": 123, "600 K": 204, "900 K": null}, "gap_of_these_bands_eV": 4.12}, "ground_state": {"method": "r²SCAN", "program": "dft", "energy_above_hull_meV_per_atom": 29, "magnetic_order": "none"}, "notes_on_the_results": {"notes": ["The bands have a gap of 4.12 eV, against a gap of 4.14 eV without spin–orbit coupling.", "The sums count the calculated bands' states within 1.2 eV of the band edges, with BoltzTraP2's limit on the Fermi function's argument (fd._FD_XMAX) set to 60. For the second set, our script finds the mean squared velocity at each energy in bins of 0.005 meV, on up to eight randomly shifted k-meshes.", "BoltzTraP2 interpolated the bands from 180 k-points that symmetry leaves distinct, and misses further points near the edges by about 2 meV. The crystal's lattice planes lie up to 19.5 Å apart, so each k-point near a band edge was put on a line of 16 across the zone, at right angles to those planes. As a check, the sums were repeated with lines of half as many, and with a Fourier series that is smoother from one line to the next, each time with other random shifts. That changes the given tables of Seebeck coefficients and conductivities by 5% or less, with a coefficient's size taken as at least 86 μV/K and at most 500. Any that it changes by over 5%, or doesn't give, is null, as is an axis's coefficient wherever its conductivity is. So is any mass or power factor that rests on one, or itself changes by over 10%, or whose best doping isn't settled.", "The highest power factor is sought among the dopings of 10¹⁷ to 10²¹ per cm³ that give the coefficient the carriers' own sign, and leave the Fermi level within 0.5 eV of the gap. At 300 and 600 K it is still rising at one of those limits.", "The remaining notes are on the crystal's structure and ground state.", "The crystal lies 29 meV per atom above another structure of this formula, a measured one (COD 9008672) in space group Fm-3m."]}, "run_times": {"this_property": ["r²SCAN+SOC single point with band energies, 3 runs (12 atoms, 72 k-points): from 7 s (bands at 21 k-points) to 22 s (bands at 42 k-points) on 16 vCPUs, summing to 47 s.", "r²SCAN+SOC single point with band energies (12 atoms, 72 k-points, bands at 127 k-points): 57 s on 16 vCPUs (Intel Xeon).", "BoltzTraP2, band interpolation and Boltzmann transport, 3 runs (12 atoms, 36 bands): from 32 s (100 irreducible k-points) to 60 s (180 irreducible k-points) on 4 vCPUs (AMD EPYC), summing to 2.5 min.", "Together these used 38 vCPU-minutes."]}}